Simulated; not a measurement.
{"formula": "K3FeNp2O9", "space_group": "P-3m1", "property": "band gap", "method": {"name": "HSE06, without phonons or spin–orbit coupling", "program": "dft", "known_error": "We have no test on such magnets, and in our tests on four magnetic dioxides of actinides HSE06 missed the measured gap by 0.3 eV on average."}, "notes": ["Whether the gap is direct is judged in the zone of the magnetic cell, which is twice as large as the crystal's primitive cell and folds its bands.", "Excitations within a partly filled d shell can absorb light far below this gap.", "Spin–orbit coupling, which is left out, splits a partly filled f shell, and may change this gap markedly.", "The remaining notes are on the crystal's structure and ground state.", "A partly filled 5f shell has several states in r²SCAN, and a calculation can end in one that is up to 0.1 eV per atom above the lowest, with another gap and another ranking of the magnetic orders.", "The ground state's moments on neptunium are the spins alone, without the orbital moments that spin–orbit coupling brings. The real moments on neptunium, and their order, may be quite different, or they may vanish.", "r²SCAN puts the filled 5f levels of neptunium too high and the empty ones too low, so the real gap may be much wider than r²SCAN's, as it was by 1.5 to 2 eV in our tests of three dioxides.", "r²SCAN can choose the wrong magnetic order, or give one to a crystal that really has none."], "structure": {"cell": {"a": 5.808, "c": 7.143}, "sites": [["K", "1a", 0, 0, 0], ["K", "2d", "1/3", "2/3", 0.3388], ["Fe", "1b", 0, 0, 0.5], ["Np", "2d", "1/3", "2/3", 0.8194], ["O", "3e", 0.5, 0, 0], ["O", "6i", 0.1655, 0.8345, 0.6633]], "relaxed_in": "r²SCAN", "starting_structure": "a calculated one from the Alexandria database"}, "values": {"band_gap_eV": 3.25, "gap_type": "indirect, but nearly direct", "least_direct_gap_eV": 3.27, "band_gap_with_spin_orbit_eV": null}, "ground_state": {"method": "r²SCAN", "program": "dft", "energy_above_hull_meV_per_atom": 31, "band_gap_eV": 1.76, "band_gap_with_spin_orbit_eV": 1.52, "magnetic_order": "antiferromagnetic"}, "notes_on_the_results": {"notes": ["HSE06 with spin–orbit coupling isn't set up here for magnets. The change that the coupling makes in r²SCAN would leave a gap of 3.01 eV, but what it does to this partly filled shell there needn't hold in HSE06."]}, "run_times": {"this_property": ["HSE06 single point with band energies (30 atoms, 36 k-points, bands at 4 k-points, spin-polarised): 12 min on 16 vCPUs (Intel Xeon).", "HSE06 single point with band energies (30 atoms, 36 k-points, bands at 4 k-points, spin-polarised): 5.8 min on 32 vCPUs (Intel Xeon).", "PBEsol+U single point, 2 runs (30 atoms, 9 k-points, spin-polarised): 22 to 25 s each on 4 vCPUs (Intel Xeon).", "PBEsol+U search for the lowest filling of the orbitals (30 atoms, 9 k-points, spin-polarised, light settings): 63 s on 4 vCPUs (Intel Xeon).", "Together these used 6.4 vCPU-hours."]}}